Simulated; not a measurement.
{"formula": "Li3Ni(CO3)(PO4)", "space_group": "P2_1/m", "property": "relaxed structure and formation energy", "method": {"name": "r²SCAN+U (U = 2.4 eV on Ni)", "program": "dft", "known_error": "On oxides and halides with a U in our tests, it missed measured formation enthalpies by 0.03 eV per atom and volumes by 1% on average. Its competing phases and elements may have used any of our builds. Put on one zero, their energies agreed within 0.13 meV per atom in nine of ten, but about one magnetic run in fifty ended in another state."}, "notes": ["A learned potential took the relaxation's first steps, and DFT finished it. No distortion of lower symmetry was looked for, except any that an order of spins or orbitals brings, so the crystal may be unstable against one.", "The hull is built from a list of measured and predicted phases of these elements, in the same method. Most of those were relaxed by a learned potential and then loosely by DFT, which in a few left the potential's cell as it was.", "The energies of the metals with a U, and of O₂, F₂ and Cl₂, each have a shift that is fitted to measured formation enthalpies.", "A label such as Li1 counts that element's sites, in the structure's order.", "The formation energy is relative to bcc Li, Ni's fitted energy, graphite, black P (measured enthalpies usually start from red P or else from white P, which lies higher) and O₂'s fitted energy.", "Its gap is called direct or indirect in the zone of the magnetic cell, which is twice as large as the crystal's primitive cell and folds its bands.", "In our tests on oxides of divalent Mn or Ni, the gap in r²SCAN with a U was mostly too narrow, by up to 1.8 eV.", "r²SCAN+U can choose the wrong magnetic order, or give one to a crystal that really has none."], "structure": {"cell": {"a": 4.9, "b": 6.34, "c": 8.311, "beta": 95.58}, "sites": [["Li", "2e", 0.2081, 0.25, 0.1039], ["Li", "4f", 0.2635, 0.5142, 0.7262], ["Ni", "2e", 0.7914, 0.25, 0.6682], ["C", "2e", 0.6816, 0.25, 0.9588], ["P", "2e", 0.2715, 0.25, 0.4126], ["O", "2e", 0.1639, 0.25, 0.5787], ["O", "2e", 0.4966, 0.25, 0.8365], ["O", "2e", 0.5891, 0.25, 0.4367], ["O", "2e", 0.6128, 0.25, 0.1037], ["O", "2e", 0.9329, 0.25, 0.928], ["O", "4f", 0.1666, 0.062, 0.3059]], "relaxed_in": "r²SCAN+U (U = 2.4 eV on Ni)", "before_relaxation": {"source": "a calculated one from the Materials Project", "space_group": "P2_1/m", "cell": {"a": 4.977, "b": 6.421, "c": 8.398, "beta": 95.51}, "sites": [["Li", "2e", 0.2108, 0.25, 0.1039], ["Li", "4f", 0.2638, 0.5159, 0.7253], ["Ni", "2e", 0.7918, 0.25, 0.6674], ["C", "2e", 0.6845, 0.25, 0.9581], ["P", "2e", 0.2716, 0.25, 0.4136], ["O", "2e", 0.1647, 0.25, 0.5797], ["O", "2e", 0.5, 0.25, 0.8362], ["O", "2e", 0.5872, 0.25, 0.4371], ["O", "2e", 0.6163, 0.25, 0.1032], ["O", "2e", 0.9344, 0.25, 0.927], ["O", "4f", 0.1674, 0.0623, 0.3076]]}}, "values": {"formation_energy_eV_per_atom": -2.167, "energy_above_hull_meV_per_atom": 51, "band_gap_eV": 4.34, "gap_is_direct": true, "least_direct_gap_eV": 4.34, "density_g_per_cm3": 3.03, "volume_Å3_per_atom": 9.88, "magnetic_order": "antiferromagnetic", "kind_of_order_is_decided_in_this_method": true, "net_moment_μB_per_formula_unit": 0.0, "dimensions_of_bonding": 3, "is_polar": false, "nearest_neighbours_Å": {"C–O": 1.28, "P–O": 1.53, "Li–O": 1.89, "Ni–O": 2.0}, "neighbours": {"Li1": "4 O (1 at 1.89, 1 at 1.98 and 2 at 2.08 Å) [LiO₄, with angles of 70, 100, 120 and 130°; 1 more O at 2.75 Å]", "Li2": "5 O at 2.11 to 2.19 Å", "Ni": "6 O at 2.00 to 2.20 Å [NiO₆ octahedron, uneven bonds, angles 61 to 109°]", "C": "3 O (2 at 1.28 and 1 at 1.29 Å)", "P": "4 O (1 at 1.53, 2 at 1.54 and 1 at 1.55 Å)", "O1, O3 and O6": "1 P at 1.53 to 1.55 Å, 1 Ni at 2.00 to 2.08 Å and 2 Li at 2.08 to 2.19 Å", "O2": "1 C at 1.29 Å, 1 Ni at 2.11 Å and 2 Li at 2.18 Å", "O4": "1 C at 1.28 Å and 3 Li (1 at 1.98 and 2 at 2.11 Å)", "O5": "1 C at 1.28 Å, 1 Li at 1.89 Å and 1 Ni at 2.20 Å"}, "shortest_distances_of_other_pairs_Å": {"Li–Ni": 2.86, "Li–Li": 2.99}, "lowest_mixture_of_other_formulas": [{"formula": "Li3PO4", "space_group": "Pmn2_1", "share_of_atoms": 0.615, "formation_energy_eV_per_atom": -2.662, "structure_is_from": "the Materials Project"}, {"formula": "NiCO3", "space_group": "R-3c", "share_of_atoms": 0.385, "formation_energy_eV_per_atom": -1.506, "structure_is_from": "the Materials Project"}], "energy_above_that_mixture_meV_per_atom": 51}, "notes_on_the_results": {"notes": ["Through its 4 O, Li1 shares an edge with 1 P, and corners with 4 Li (Li–O–Li 99 to 103°), 3 Ni and 2 C. Through its 5 O, Li2 shares edges with 2 Li and 1 Ni, and corners with 2 Li (Li–O–Li 99 to 103°), 2 Ni, 2 C and 3 P. Through its 6 O, Ni shares edges with 2 Li and 1 C, and corners with 7 Li and 4 P. Through its 3 O, C shares an edge with 1 Ni, and corners with 6 Li. Through its 4 O, P shares an edge with 1 Li, and corners with 6 Li and 4 Ni.", "No other structure of this formula was found to lie lower.", "Occupations of the d shells' natural orbitals, out of 1 for each spin, with U = 2.4 eV on Ni: Ni, majority 1.00 × 5 and minority 1.00 × 3, 0.14, 0.12."]}, "run_times": {"relaxation_and_ground_state": ["The learned potential PET-OMat, first guess at the structure, which DFT may not use (26 atoms): 10 s on 4 vCPUs (AMD EPYC).", "r²SCAN+U single point, 4 runs (26 atoms, 36 k-points): from 16 s (light settings) to 38 s (spin-polarised, light settings) on 4 vCPUs (Intel Xeon), summing to 1.9 min.", "r²SCAN+U single point, 14 runs (spin-polarised): from 4 s (26 atoms, 48 k-points, light settings) to 81 s (52 atoms, 90 k-points) on 16 vCPUs, summing to 5.0 min.", "r²SCAN+U relaxation (26 atoms, 36 k-points, spin-polarised, 7 steps): 9 s on 16 vCPUs (AMD EPYC).", "r²SCAN+U single point with band energies, 2 runs (52 atoms, 90 k-points, spin-polarised): 28 s (bands at 22 k-points) and 2.2 min (bands at 78 k-points) on 16 vCPUs.", "Together these used 2.2 vCPU-hours."]}}